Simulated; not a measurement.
{"formula": "MnZn", "space_group": "Pm-3m", "property": "core-level shift in X-ray photoemission", "of": {"line": "Zn 2p", "reference": "zinc, in space group 194"}, "method": {"name": "r²SCAN without spin–orbit coupling, with a core electron lifted to the Fermi level on one atom in a supercell of 32 atoms, and the valence electrons relaxed (ΔSCF). Our own script subtracts the reference crystal's result", "program": "VASP 6.6.1", "known_error": "Our only tests on magnets were ten lines of Fe, Co, Ni, NiO, Co₃Sn₂S₂, CuBi₂O₄ and VN (to which r²SCAN gives moments), of which divalent Cu's lay 1.5 eV below the measured one, and the others from 0.7 below to 0.4 above, while in ionic oxides without moments most lines were about 1 eV too high."}, "notes": ["A positive shift is a higher binding energy than the reference's. The initial-state part is from the level's depth in the ground state, and the screening part is positive where the hole is screened less well than in the reference. Satellites, vibrations and surfaces are left out.", "The level's depth is from the crystal's own cell, and the screening part from two runs of the supercell with the same settings, with the hole and without. There the hole's atom is a species of its own, and the others may have softer PAW files.", "The reference was calculated at its measured structure.", "The remaining notes are on the crystal's structure and ground state.", "r²SCAN can give a metal moments that are too large, or that the real one lacks, and can choose the wrong order.", "r²SCAN's large moments on Mn made several metals' volumes over 5% too large in our tests."], "values": {"binding_energy_from_the_fermi_level_eV": 1021.64, "binding_energy_shift_eV": -0.16, "initial_state_part_eV": -0.04, "screening_part_eV": -0.12, "counted_from": "the Fermi level", "reference_counted_from": "the Fermi level"}, "structure": {"cell": {"a": 3.043}, "sites": [["Mn", "1a", 0, 0, 0], ["Zn", "1b", 0.5, 0.5, 0.5]], "relaxed_in": "r²SCAN", "starting_structure": "a measured one from the Crystallography Open Database"}, "ground_state": {"method": "r²SCAN", "program": "our DFT code", "energy_above_hull_meV_per_atom": 0, "magnetic_order": "antiferromagnetic"}, "notes_on_the_results": {"notes": ["The spins were started in the crystal's antiferromagnetic order. The reference, zinc, is calculated with no moments allowed, so any shift includes what the moments themselves do."]}, "run_times": {"this_property": ["VASP, r²SCAN ground state with its core levels, 2 runs: 24 s (2 atoms, 8,750 k-points) and 2.0 min (4 atoms, 16×16×16 k-mesh, spin-polarised) on 16 vCPUs (AMD EPYC).", "VASP, r²SCAN ΔSCF core-level binding energy from a ground state and a core-hole run, 2 runs (4×4×4 k-mesh): 4.3 min (36 atoms) and 10 min (32 atoms, spin-polarised) on 16 vCPUs (AMD EPYC).", "Together these used 4.5 vCPU-hours.", "Its runs, timed or not, include those on its reference."]}}